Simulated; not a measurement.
{"series": "Cl adatoms on faces of W", "what_changes": "the face", "about": "These values are gathered from the members' own records, and the series may have further members that aren't given here. A pair of members is compared in the methods that have both. The methods disagree on it if two put it in opposite orders, each by more than any stated margin, and it's otherwise too close to tell if one is within that margin. Signs are counted likewise. A percentage is null where the mean size is within the margin. Agreement between methods doesn't show that they're right.", "quantities": [{"quantity": "barrier for hopping, in the easiest direction, in eV", "methods_and_checks": ["Plane-wave PAW in the DFT code. Sites and paths were searched on a learned potential that was corrected to each member's first method, and were converged in every semilocal one, while any hybrid's values are single points. A barrier for hopping is the highest saddle on the lowest route that was found from the adatom's lowest site to a copy of it, less that site's energy. On flat faces, mostly of metals, r²SCAN+rVV10's barriers have a median error of 26% against 87 measurements, which misses our mark of 20%."], "members": [{"member": "W(100)", "note": "Its own record lists a doubt.", "r²SCAN+rVV10": 0.379, "PBEsol": 0.343, "RPBE": 0.266}, {"member": "W(110)", "r²SCAN+rVV10": 0.22, "PBEsol": 0.218, "RPBE": 0.127}, {"member": "W(211)", "note": "Its own record lists a doubt.", "PBEsol": 0.497, "r²SCAN+rVV10": 0.504, "RPBE": 0.361}], "agreement": {"margin": 0.02, "all methods": {"on_each_member's_sign": {"agree": 3, "disagree": 0}, "on_each_pair's_order": {"agree": 3, "disagree": 0}}, "PBEsol against r²SCAN+rVV10": {"on_each_member's_sign": {"agree": 3, "disagree": 0}, "on_each_pair's_order": {"agree": 3, "disagree": 0}, "mean_difference": -0.015, "mean_absolute_difference_as_percent_of_the_mean_size": 4.1, "mean_absolute_difference_in_changes_between_members_as_percent_of_their_mean_size": 12.0}, "RPBE against r²SCAN+rVV10": {"on_each_member's_sign": {"agree": 3, "disagree": 0}, "on_each_pair's_order": {"agree": 3, "disagree": 0}, "mean_difference": -0.116, "mean_absolute_difference_as_percent_of_the_mean_size": 31.6, "mean_absolute_difference_in_changes_between_members_as_percent_of_their_mean_size": 17.6}}}, {"quantity": "barrier for hopping, in any other direction, in eV", "methods_and_checks": ["Plane-wave PAW in the DFT code. Sites and paths were searched on a learned potential that was corrected to each member's first method, and were converged in every semilocal one, while any hybrid's values are single points. A barrier for hopping is the highest saddle on the lowest route that was found from the adatom's lowest site to a copy of it, less that site's energy. On flat faces, mostly of metals, r²SCAN+rVV10's barriers have a median error of 26% against 87 measurements, which misses our mark of 20%."], "members": [{"member": "W(100)", "note": "Its own record lists a doubt.", "r²SCAN+rVV10": 0.41, "PBEsol": 0.417, "RPBE": 0.266}, {"member": "W(211)", "note": "Its own record lists a doubt.", "PBEsol": 0.925, "r²SCAN+rVV10": 1.059, "RPBE": 1.056}], "agreement": {"margin": 0.02, "all methods": {"on_each_member's_sign": {"agree": 2, "disagree": 0}, "on_each_pair's_order": {"agree": 1, "disagree": 0}}, "PBEsol against r²SCAN+rVV10": {"on_each_member's_sign": {"agree": 2, "disagree": 0}, "on_each_pair's_order": {"agree": 1, "disagree": 0}, "mean_difference": -0.0635, "mean_absolute_difference_as_percent_of_the_mean_size": 9.6, "mean_absolute_difference_in_changes_between_members_as_percent_of_their_mean_size": 21.7}, "RPBE against r²SCAN+rVV10": {"on_each_member's_sign": {"agree": 2, "disagree": 0}, "on_each_pair's_order": {"agree": 1, "disagree": 0}, "mean_difference": -0.0735, "mean_absolute_difference_as_percent_of_the_mean_size": 10.0, "mean_absolute_difference_in_changes_between_members_as_percent_of_their_mean_size": 21.7}}}, {"quantity": "adsorption energy, in eV", "methods_and_checks": ["Plane-wave PAW in the DFT code. Sites and paths were searched on a learned potential that was corrected to each member's first method, and were converged in every semilocal one, while any hybrid's values are single points. An adsorption energy is from the clean slab and the free atom, and is negative where the atom binds. Against 26 measured adsorption energies of metal atoms, nearly all on metals, r²SCAN+rVV10's median error is 26% (0.53 eV; always guessing the measured median gives 15%), and it binds too strongly in 21. That misses our mark of 10%."], "members": [{"member": "W(100)", "note": "Its own record lists a doubt.", "r²SCAN+rVV10": -4.884, "PBEsol": -4.839, "RPBE": -4.221}, {"member": "W(110)", "r²SCAN+rVV10": -4.433, "PBEsol": -4.512, "RPBE": -3.729}, {"member": "W(211)", "note": "Its own record lists a doubt.", "PBEsol": -4.97, "r²SCAN+rVV10": -4.992, "RPBE": -4.333}], "agreement": {"margin": 0.02, "all methods": {"on_each_member's_sign": {"agree": 3, "disagree": 0}, "on_each_pair's_order": {"agree": 3, "disagree": 0}}, "PBEsol against r²SCAN+rVV10": {"on_each_member's_sign": {"agree": 3, "disagree": 0}, "on_each_pair's_order": {"agree": 3, "disagree": 0}, "mean_difference": -0.004, "mean_absolute_difference_as_percent_of_the_mean_size": 1.0, "mean_absolute_difference_in_changes_between_members_as_percent_of_their_mean_size": 22.2}, "RPBE against r²SCAN+rVV10": {"on_each_member's_sign": {"agree": 3, "disagree": 0}, "on_each_pair's_order": {"agree": 3, "disagree": 0}, "mean_difference": 0.675, "mean_absolute_difference_as_percent_of_the_mean_size": 14.2, "mean_absolute_difference_in_changes_between_members_as_percent_of_their_mean_size": 8.1}}}]}